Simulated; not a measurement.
{"formula": "C14H20CoSi2", "space_group": "P2_1", "property": "Bader charges", "method": {"name": "r²SCAN+rVV10, with Bader's analysis of the density", "program": "our DFT code", "known_error": "In our tests on over 100 crystals, our DFT code's and VASP's mean charges of an element differed by 0.01 e in the median, and by about 0.3 e at most, in perchlorates, where our DFT code's match a calculation with all the electrons."}, "notes": ["Sites are numbered by element in the order of the structure's list, and are given only where an element's atoms differ by 0.05 e or more.", "A Bader charge is not an oxidation state: in a salt it's usually smaller, and in an alloy it also counts how the atoms share the space.", "Our own script averages the atoms' charges, and gives any maximum of the density on a bond between two like atoms of a non-metal or metalloid to those atoms.", "The remaining notes are on the crystal's structure and ground state.", "Without a U, the gap in r²SCAN+rVV10 of a compound with moments on an open d shell can be several times too narrow.", "r²SCAN+rVV10 can choose the wrong magnetic order, or give one to a crystal that really has none."], "caution": "The crystal's structure or ground state is in some doubt; see the notes after the results.", "structure": {"cell": {"a": 8.122, "b": 10.163, "c": 8.414, "beta": 89.96}, "sites": [["Co", "2a", 0.2085, -0.0001, 0.0923], ["Si", "2a", 0.1965, 0.0798, 0.7041], ["Si", "2a", 0.4081, 0.9228, 0.755], ["C", "2a", 0.0134, 0.5237, 0.0199], ["C", "2a", 0.0309, 0.5598, 0.8556], ["C", "2a", 0.0397, 0.0057, 0.567], ["C", "2a", 0.08, 0.164, 0.1739], ["C", "2a", 0.1005, 0.1101, 0.9027], ["C", "2a", 0.1658, 0.1907, 0.0275], ["C", "2a", 0.2695, 0.2403, 0.6202], ["C", "2a", 0.2795, 0.8093, 0.0504], ["C", "2a", 0.2797, 0.8334, 0.2187], ["C", "2a", 0.3619, 0.7628, 0.6519], ["C", "2a", 0.3803, 0.4813, 0.2993], ["C", "2a", 0.3986, 0.8919, 0.9738], ["C", "2a", 0.3914, 0.9369, 0.2481], ["C", "2a", 0.4591, 0.9764, 0.0972], ["H", "2a", 0.0093, 0.4139, 0.3849], ["H", "2a", 0.0644, 0.5721, 0.4528], ["H", "2a", 0.0788, 0.4439, 0.0765], ["H", "2a", 0.0954, 0.9836, 0.4516], ["H", "2a", 0.1112, 0.5128, 0.7703], ["H", "2a", 0.1017, 0.211, 0.2872], ["H", "2a", 0.1653, 0.3073, 0.6039], ["H", "2a", 0.201, 0.7385, -0.0084], ["H", "2a", 0.2035, 0.7831, 0.3046], ["H", "2a", 0.2381, 0.728, 0.6806], ["H", "2a", 0.2638, 0.2622, 0.0138], ["H", "2a", 0.2897, 0.4037, 0.278], ["H", "2a", 0.329, 0.2268, 0.5049], ["H", "2a", 0.3586, 0.2883, 0.6983], ["H", "2a", 0.3447, 0.5671, 0.2289], ["H", "2a", 0.3713, 0.7723, 0.5231], ["H", "2a", 0.3716, 0.5088, 0.4246], ["H", "2a", 0.419, 0.9808, 0.362], ["H", "2a", 0.4495, 0.6874, 0.6898], ["H", "2a", 0.4548, 0.5566, 0.9198]], "relaxed_in": "r²SCAN+rVV10", "starting_structure": "a measured one from the Crystallography Open Database"}, "values": {"mean_charges_e": {"Co": 0.79, "Si": 2.19, "C": -0.43, "H": 0.04}, "charges_of_unlike_sites_e": {"C1": -0.17, "C2": -0.15, "C3": -0.78, "C4": -0.16, "C5": -0.75, "C6": -0.18, "C7": -0.79, "C8": -0.18, "C9": -0.15, "C10": -0.78, "C11": -0.78, "C12": -0.76, "C13": -0.15, "C14": -0.18, "H1": 0.01, "H2": 0.02, "H3": 0.07, "H4": 0.03, "H5": 0.08, "H6": 0.06, "H7": 0.02, "H8": 0.09, "H9": 0.07, "H10": 0.02, "H11": 0.07, "H12": 0.01, "H13": 0.02, "H14": 0.04, "H15": 0.03, "H16": 0.03, "H17": 0.02, "H18": 0.06, "H19": 0.01, "H20": 0.07}, "mean_basin_volumes_Å3": {"Co": 10.9, "Si": 9.0, "C": 12.3, "H": 7.1}}, "ground_state": {"method": "r²SCAN+rVV10", "program": "our DFT code", "energy_above_hull_meV_per_atom": 170, "magnetic_order": "ferromagnetic", "kind_of_order_is_decided_in_this_method": false}, "notes_on_the_results": {"notes": ["The remaining notes are on the crystal's structure and ground state.", "The magnetic order is undecided, since the lowest states are too close to rank with confidence.", "The gap depends on the order: in r²SCAN+rVV10 and on the same k-points, another state, with opposed spins and no net moment, has a gap that is 0.08 eV wider."]}, "run_times": {"this_property": ["Our DFT code, r²SCAN+rVV10 single point with Bader charges (74 atoms, 60 k-points, spin-polarised): 2.2 min on 16 vCPUs (AMD EPYC)."]}}